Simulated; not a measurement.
{"formula": "Pt3Sb2", "space_group": "P-3m1", "property": "Mössbauer parameters", "of": {"nucleus": "121Sb"}, "method": {"name": "r²SCAN", "program": "dft", "known_error": "In our tests its isomer shifts missed 16 measured ones by 0.5 mm/s on average, and its quadrupole couplings missed 83 measured ones of various elements, three of them Sb's, by 10% in the median."}, "notes": ["The parameters are for atoms at rest. Velocities are for the γ ray of 37.13 keV. The coupling is eQVzz, for the ground level's tabulated quadrupole moment Q of −543 mb (Stone, IAEA, INDC(NDS)-0833, 2021).", "The isomer shift is against InSb, from the density at the nucleus by a straight line that is fitted to the measured shifts of 16 sites. In our tests that line put InSb itself at +0.47 mm/s, and not at zero. How well it ranks similar crystals hasn't been tested.", "Spin–orbit coupling is left out, which can move the gradients at and beside Pt and Sb. In our tests it moved some heavy elements' by next to nothing, and Bi's in Bi₂Se₃ by over half."], "values": {"sites": {"Sb": {"isomer_shift_mm_per_s": -0.36, "quadrupole_coupling_mm_per_s": -7.0, "Vzz_1e21_V_per_m2": 16.0, "asymmetry": 0, "Vzz_axis": "along c (towards a neighbouring Pt)"}}}, "structure": {"cell": {"a": 4.47, "c": 5.778}, "sites": [["Pt", "1a", 0, 0, 0], ["Pt", "2d", "1/3", "2/3", 0.2158], ["Sb", "2d", "1/3", "2/3", 0.7086]], "relaxed_in": "r²SCAN", "starting_structure": "a calculated one from the Alexandria database"}, "ground_state": {"method": "r²SCAN", "program": "dft", "energy_above_hull_meV_per_atom": 90, "magnetic_order": "none"}, "notes_on_the_results": {"notes": ["By Löwdin's projections, Sb's valence shell holds 1.71 s and 3.20 p electrons, of which the p orbital along the axis of Vzz holds 1.01 electrons, and the two across it 1.10 each on average. These counts move charge from anions to cations, so they compare only between sites with like neighbours, and to about 0.03 electron. In our tests an imbalance of under 0.2 electron followed the gradient poorly. In a few test crystals an s electron was worth about −19 mm/s of shift, and a p electron +1.", "The remaining notes are on the crystal's structure and ground state.", "The crystal lies 90 meV per atom above another structure of this formula, one from our own calculations in space group R32.", "Another structure of this formula, one from the Materials Project in space group Ibam, lies 82 meV per atom below the crystal."]}, "run_times": {"this_property": ["r²SCAN single point with electric field gradients (5 atoms, 3,888 k-points): 10 s on 16 vCPUs (Intel Xeon).", "r²SCAN single point with electric field gradients (5 atoms, 2,156 k-points): 23 s on 4 vCPUs (Intel Xeon).", "r²SCAN single point (5 atoms, 972 k-points): 19 s on 4 vCPUs (Intel Xeon).", "Together these used 5.5 vCPU-minutes."]}}